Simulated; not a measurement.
{"formula": "CeTiGe", "space_group": "I4/mmm", "property": "a calculation that gave no result", "of": {"calculation": "magnetocrystalline anisotropy", "settings": {"functional": "r2SCAN", "self-consistent": false}}, "method": {"name": "magnetocrystalline anisotropy, for the crystal as relaxed in r²SCAN", "program": "dft"}, "notes": ["The remaining notes are on the crystal's structure and ground state.", "r²SCAN leaves the 4f electron of trivalent Ce at the Fermi level, which can make an insulator a metal. A partly filled 4f shell has several states in r²SCAN, and a calculation can end in one that is up to 0.1 eV per atom above the lowest.", "r²SCAN can give a metal moments that are too large, or that the real one lacks, and can choose the wrong order."], "structure": {"cell": {"a": 4.17, "c": 15.804}, "sites": [["Ce", "4e", 0, 0, 0.1726], ["Ti", "4c", 0, 0.5, 0], ["Ge", "4e", 0, 0, 0.3837]], "relaxed_in": "r²SCAN", "starting_structure": "a calculated one from the Materials Project"}, "ground_state": {"method": "r²SCAN", "program": "dft", "energy_above_hull_meV_per_atom": 0, "magnetic_order": "ferromagnetic"}, "notes_on_the_results": {"notes": ["The anisotropy is not settled, since the spins' response to spin–orbit coupling could not be solved."]}, "run_times": {"this_calculation": ["r²SCAN single point with force-theorem magnetic anisotropy, stopped by an error (6 atoms, 486 k-points, spin-polarised): 26 s on 16 vCPUs (AMD EPYC)."]}}